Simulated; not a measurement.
{"formula": "Ba2MnO4", "space_group": "I4/mmm", "property": "relaxed structure and formation energy", "method": {"name": "r²SCAN+U (U = 1.7 eV on Mn)", "program": "dft", "known_error": "On oxides and halides with a U in our tests, it missed measured formation enthalpies by 0.03 eV per atom and volumes by 1% on average. Its competing phases and elements may have used one too. Put on one zero, their energies agreed within 0.13 meV per atom in nine of ten, but about one magnetic run in fifty ended in another state."}, "notes": ["A learned potential took the relaxation's first steps, and DFT finished it. No distortion of lower symmetry was looked for, except any that an order of spins or orbitals brings, so the crystal may be unstable against one.", "The hull is built from a list of measured and predicted phases of these elements, in the same method. Most of those were relaxed by a learned potential and then loosely by DFT, which in a few left the potential's cell as it was.", "The energies of the metals with a U, and of O₂, F₂ and Cl₂, each have a shift that is fitted to measured formation enthalpies.", "A label such as O1 counts that element's sites, in the structure's order.", "The formation energy is relative to bcc Ba, Mn's fitted energy and O₂'s fitted energy.", "The relaxed crystal is itself among the listed phases, one from the Materials Project.", "Its gap is called direct or indirect in the zone of the magnetic cell, which is twice as large as the crystal's primitive cell and folds its bands.", "In our tests on oxides, the gap in r²SCAN with a U missed measured ones by 0.5 eV on average, and was about as often too wide as too narrow.", "r²SCAN+U can choose the wrong magnetic order, or give one to a crystal that really has none."], "structure": {"cell": {"a": 3.93, "c": 13.259}, "sites": [["Ba", "4e", 0, 0, 0.356], ["Mn", "2a", 0, 0, 0], ["O", "4c", 0, 0.5, 0], ["O", "4e", 0, 0, 0.1451]], "relaxed_in": "r²SCAN+U (U = 1.7 eV on Mn)", "before_relaxation": {"source": "a calculated one from the Materials Project", "space_group": "I4/mmm", "cell": {"a": 4.059, "c": 13.301}, "sites": [["Ba", "4e", 0, 0, 0.3577], ["Mn", "2a", 0, 0, 0], ["O", "4c", 0, 0.5, 0], ["O", "4e", 0, 0, 0.1482]]}}, "values": {"formation_energy_eV_per_atom": -2.624, "energy_above_hull_meV_per_atom": 27, "band_gap_eV": 0.71, "gap_is_direct": false, "least_direct_gap_eV": 0.82, "density_g_per_cm3": 6.38, "volume_Å3_per_atom": 14.62, "magnetic_order": "antiferromagnetic", "kind_of_order_is_decided_in_this_method": true, "net_moment_μB_per_formula_unit": 0.0, "dimensions_of_bonding": 3, "is_polar": false, "nearest_neighbours_Å": {"Mn–O": 1.92, "Ba–O": 2.74}, "neighbours": {"Ba": "9 O (4 at 2.74, 4 at 2.78 and 1 at 2.80 Å)", "Mn": "6 O (2 at 1.92 and 4 at 1.96 Å) [MnO₆ octahedron]", "O1": "2 Mn at 1.96 Å (180° apart) and 4 Ba at 2.74 Å", "O2": "1 Mn at 1.92 Å and 5 Ba (4 at 2.78 and 1 at 2.80 Å)"}, "shortest_distances_of_other_pairs_Å": {"Ba–Mn": 3.37, "Ba–Ba": 3.82, "Mn–Mn": 3.93}, "lowest_mixture_of_other_formulas": [{"formula": "Ba4Mn3O10", "space_group": "Cmce", "share_of_atoms": 0.809, "formation_energy_eV_per_atom": -2.608, "structure_is_from": "the Materials Project"}, {"formula": "BaO", "space_group": "Fm-3m", "share_of_atoms": 0.191, "formation_energy_eV_per_atom": -2.833, "structure_is_from": "the Materials Project"}], "energy_above_that_mixture_meV_per_atom": 27}, "notes_on_the_results": {"notes": ["Through its 9 O, Ba shares faces with 5 Ba and 4 Mn, edges with 4 Ba, and corners with 8 Ba and 1 Mn. Through its 6 O, Mn shares faces with 8 Ba, and corners with 2 Ba and 4 Mn (Mn–O–Mn 180°).", "Learned potentials relaxed some other structures of this formula and put them higher, and DFT didn't calculate them, so one may still be lower. The nearest are in space groups Pna2_1, Pnma and P2_1/c, and are estimated to lie about 50, 50 and 55 meV per atom higher.", "Occupations of the d shells' natural orbitals, out of 1 for each spin, with U = 1.7 eV on Mn: Mn, majority 0.99 × 3, 0.52, 0.45 and minority 0.33, 0.27, 0.16 × 2, 0.14."]}, "run_times": {"relaxation_and_ground_state": ["The learned potential PET-OMat, first guess at the structure, which DFT may not use (7 atoms): 9 s on 4 vCPUs (AMD EPYC).", "r²SCAN+U single point, 20 runs (spin-polarised): from 5 s (7 atoms, 100 k-points) to 32 s (7 atoms, 972 k-points) on 4 vCPUs, summing to 4.1 min.", "r²SCAN+U single point (14 atoms, 144 k-points, spin-polarised, light settings): 8 s on 16 vCPUs (Intel Xeon 6975P-C).", "r²SCAN+U search for the lowest filling of the orbitals (7 atoms, 32 k-points, spin-polarised, light settings): 3 s on 4 vCPUs (Intel Xeon 6975P-C).", "r²SCAN+U relaxation, 2 runs (spin-polarised): 14 s (7 atoms, 400 k-points, 6 steps) and 25 s (14 atoms, 120 k-points, 5 steps) on 4 vCPUs (AMD EPYC 9R45).", "r²SCAN+U single point (7 atoms, 243 k-points, light settings): 2 s on 4 vCPUs (AMD EPYC 9R45).", "r²SCAN+U single point with band energies (14 atoms, 200 k-points, bands at 129 k-points, spin-polarised): 47 s on 16 vCPUs (Intel Xeon).", "r²SCAN+U single point with band energies, 2 runs (14 atoms, 200 k-points, spin-polarised): 15 s (bands at 15 k-points) and 20 s (bands at 27 k-points) on 4 vCPUs.", "Together these used 37 vCPU-minutes."]}}